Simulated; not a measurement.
{"material": "amorphous Ta₆₃Hf₃₇ oxide", "family": "amorphous high-κ oxides", "design": {"base": "Ta", "second": "Hf", "second_percent": 37, "third": null, "third_percent": 0, "fourth": null, "fourth_percent": 0, "nitrogen": 0}, "nominal_atomic_percent": {"Hf": 11.16, "O": 69.83, "Ta": 19.0}, "method": "One cell of this glass, which learned potentials quenched from the melt and DFT then relaxed. One cell's values scatter about the glass's. Springs kept the hot anions from pairing. So fast a quench leaves more disorder than a real glass has, and the composition may really crystallise or unmix. VASP then calculated the cells in r²SCAN+rVV10 at one k-point, without spin. A cell counts as relaxed if no force is over 0.15 eV/Å. A learned potential proposes how the ions follow a strain or a field, and directions in which it slides are pinned. That can leave one cell's modulus a fifth too high. The moduli are Voigt's averages, an upper bound. Neighbours are counted within 1.32 times the cation's usual distance to its three nearest anions, and their means are over the cations. The mean bond length averages each kind of bond's median. The formation energy is from the elements' crystals and molecules, whose runs had their own cutoff and k-meshes, with no correction. The electrons' responses are plain r²SCAN's. The spectrum is of independent electrons on a finer mesh, with the empty bands raised by HSE06's shift. Tauc's line is fitted where α is 30,000 to 200,000 per cm, and no gap is given where it ends well below the cells' lowest transitions. The index is at 633 nm, from ε∞ in a finite field, with that spectrum's dispersion.", "check_against_measurements": {"summary": "Against measurements on dense films and bulk glasses of oxides and oxynitrides, this method's mean error, and its root-mean-square error in a change, were: density 1% low and 5% (45 cases); Young's modulus 18% low and 21% (29 cases); index 1% high and 3% (34 cases); dielectric constant κ 3% low and 37% (76 cases); Tauc gap 13% low and 23% (31 cases, and 1 with no value). Over amorphous materials of all sorts, they were 1% high and 2% for 50 bond lengths, and 1% high and 13% for 53 coordination numbers. No formation energy or thermal conductivity was compared.", "properties": {"density": {"bar": "met", "least_change_taken_as_resolved": "12%"}, "Young's modulus": {"bar": "missed, with an error in a change of 21% (23% among films), against a bar of 11% and 64% for predicting no change", "least_change_taken_as_resolved": "26%"}, "refractive index": {"bar": "missed, with an error in a change of 4.1% among films, against a bar of 3.5% and 19% for predicting no change", "least_change_taken_as_resolved": "7%"}, "dielectric constant κ": {"bar": "missed, with an error in a change of 37% (45% among films), against a bar of 15% and 90% for predicting no change", "least_change_taken_as_resolved": "57%"}, "Tauc gap": {"bar": "missed, with an error in a change of 23%, against a bar of 9% and 39% for predicting no change", "least_change_taken_as_resolved": "26%"}, "mean bond length": {"bar": "missed, with an error in a change of 2.7% among films, against a bar of 2% and 22% for predicting no change", "least_change_taken_as_resolved": "4%"}, "mean coordination number": {"bar": "missed, with an error in a change of 13% (15% among films), against a bar of 10% and 69% for predicting no change", "least_change_taken_as_resolved": "17%"}}}, "atoms_in_the_cell": {"Hf": 11, "O": 72, "Ta": 20}, "density_g_per_cm3": 7.39, "youngs_modulus_gpa": 69.941, "mean_coordination": 5.355, "mean_bond_length_angstrom": 1.967, "formation_energy_ev_per_atom": -3.216, "static_dielectric_constant": 15.158, "refractive_index": 1.996, "tauc_gap_ev": 5.1, "bulk_modulus_gpa": 45.208, "shear_modulus_gpa": 28.153, "electronic_dielectric_constant": 3.845, "hse06_gap_between_levels_at_gamma_ev": 4.954, "failures": [], "structure_from_the_learned_potential": {"cubic_cell_side_angstrom": 11.562, "positions_angstrom": {"Hf": [[8.688, 11.203, 10.948], [0.605, 5.271, 3.981], [9.767, 7.715, 0.439], [7.199, 7.224, 2.3], [8.443, 4.002, 3.931], [10.901, 6.716, 7.443], [5.164, 1.884, 3.206], [4.449, 2.163, 7.305], [5.511, 10.669, 1.204], [9.801, 0.496, 4.841], [5.665, 7.906, 7.134]], "O": [[1.785, 10.935, 0.576], [8.801, 0.337, 6.633], [2.534, 10.487, 9.381], [3.301, 4.644, 1.362], [9.351, 7.512, 8.486], [7.38, 4.015, 5.62], [0.1, 11.538, 5.209], [7.528, 5.244, 9.321], [6.34, 8.153, 9.044], [3.185, 2.025, 0.146], [7.386, 7.724, 4.359], [5.265, 4.058, 3.222], [1.06, 1.303, 10.165], [0.811, 4.259, 2.344], [5.14, 9.218, 5.647], [0.377, 5.445, 6.173], [2.272, 9.881, 6.785], [2.651, 7.89, 10.23], [3.071, 2.458, 2.992], [4.498, 7.034, 3.985], [2.541, 1.301, 6.41], [10.236, 4.868, 4.41], [7.229, 2.244, 3.263], [7.336, 10.701, 0.704], [6.501, 6.2, 6.922], [7.526, 4.049, 0.416], [8.962, 9.045, 10.662], [9.344, 3.264, 2.272], [10.169, 0.562, 2.858], [0.478, 10.109, 2.736], [4.537, 2.121, 5.112], [9.003, 8.08, 2.135], [8.87, 1.385, 0.329], [9.542, 0.753, 9.342], [0.736, 7.22, 3.53], [0.037, 5.655, 9.082], [3.256, 3.755, 6.638], [5.338, 6.427, 1.483], [8.203, 2.748, 7.954], [4.815, 9.007, 0.164], [5.899, 1.727, 1.098], [3.977, 1.609, 9.211], [0.135, 8.152, 0.873], [2.774, 7.366, 1.502], [8.934, 10.259, 4.494], [10.506, 10.881, 0.232], [6.773, 1.289, 9.966], [9.69, 2.525, 5.22], [9.562, 4.958, 7.152], [4.491, 11.528, 11.224], [5.006, 6.31, 10.475], [5.393, 3.775, 10.725], [6.055, 0.915, 7.238], [0.861, 3.245, 5.0], [7.66, 6.812, 0.232], [0.749, 1.679, 1.434], [5.893, 8.986, 2.528], [7.658, 5.479, 2.959], [10.287, 5.811, 0.148], [2.896, 9.298, 3.334], [11.436, 2.709, 7.56], [2.746, 4.951, 4.155], [3.782, 7.828, 7.743], [7.62, 8.948, 6.952], [10.121, 7.761, 5.818], [0.234, 0.066, 8.016], [0.724, 8.07, 8.046], [1.333, 4.088, 11.286], [4.981, 11.458, 2.978], [5.675, 3.636, 7.813], [10.468, 3.15, 10.111], [7.812, 10.65, 9.036]], "Ta": [[2.016, 3.13, 1.342], [4.599, 8.872, 3.908], [4.232, 5.438, 2.748], [10.739, 3.833, 6.183], [1.323, 8.44, 2.301], [7.726, 0.951, 8.034], [6.647, 5.375, 10.896], [2.769, 3.17, 4.983], [3.946, 7.449, 11.527], [11.145, 1.638, 9.094], [7.927, 2.518, 1.38], [8.063, 8.758, 8.958], [11.309, 4.727, 10.612], [1.349, 11.457, 6.578], [2.596, 0.249, 10.777], [2.367, 8.761, 8.503], [5.194, 1.951, 10.741], [11.471, 11.553, 1.659], [8.588, 8.667, 5.328], [7.27, 4.464, 7.409]]}}, "structure_relaxed_by_dft": {"cubic_cell_side_angstrom": 11.48, "positions_angstrom": {"Hf": [[8.654, 11.122, 10.85], [0.591, 5.276, 3.928], [9.685, 7.662, 0.458], [7.137, 7.184, 2.312], [8.349, 3.959, 3.933], [10.797, 6.707, 7.379], [5.138, 1.808, 3.225], [4.445, 2.182, 7.254], [5.523, 10.614, 1.185], [9.633, 0.516, 4.748], [5.607, 7.84, 6.992]], "O": [[1.8, 10.707, 0.611], [8.738, 0.292, 6.57], [2.538, 10.425, 9.277], [3.321, 4.596, 1.411], [9.249, 7.432, 8.453], [7.296, 3.929, 5.625], [0.015, 0.013, 5.121], [7.495, 5.171, 9.343], [6.18, 8.121, 8.921], [3.178, 1.95, 0.168], [7.257, 7.651, 4.39], [5.192, 3.996, 3.332], [1.03, 1.247, 10.162], [0.782, 4.234, 2.29], [5.1, 9.272, 5.602], [0.366, 5.447, 6.108], [2.24, 9.854, 6.662], [2.659, 7.854, 10.101], [3.077, 2.413, 2.996], [4.525, 7.124, 3.875], [2.466, 1.401, 6.326], [10.139, 4.849, 4.369], [7.195, 2.139, 3.302], [7.367, 10.715, 0.784], [6.497, 6.139, 6.899], [7.427, 3.943, 0.507], [8.817, 8.968, 10.619], [9.276, 3.221, 2.281], [9.967, 0.569, 2.75], [0.383, 10.044, 2.758], [4.527, 2.015, 5.111], [8.975, 7.982, 2.201], [8.949, 1.409, 0.259], [9.488, 0.723, 9.243], [0.726, 7.209, 3.46], [0.062, 5.643, 9.0], [3.367, 3.821, 6.52], [5.335, 6.324, 1.414], [8.214, 2.711, 7.929], [4.855, 8.94, 0.135], [5.836, 1.589, 1.144], [3.934, 1.601, 9.138], [0.139, 8.125, 0.807], [2.777, 7.317, 1.464], [8.722, 10.234, 4.375], [10.47, 10.745, 0.177], [6.758, 1.268, 9.933], [9.617, 2.516, 5.185], [9.475, 4.942, 7.108], [4.476, 11.401, 11.106], [4.976, 6.239, 10.345], [5.306, 3.729, 10.75], [6.004, 0.892, 7.2], [0.861, 3.258, 4.954], [7.637, 6.752, 0.267], [0.806, 1.621, 1.496], [5.927, 8.948, 2.455], [7.51, 5.42, 2.992], [10.238, 5.762, 0.186], [2.856, 9.304, 3.272], [11.401, 2.716, 7.515], [2.705, 4.968, 4.102], [3.713, 7.739, 7.566], [7.57, 8.89, 6.895], [10.066, 7.772, 5.768], [0.254, 0.083, 7.945], [0.67, 8.076, 7.984], [1.386, 4.032, 11.168], [4.927, 11.234, 3.054], [5.681, 3.587, 7.877], [10.399, 3.158, 10.036], [7.738, 10.564, 8.974]], "Ta": [[2.022, 3.129, 1.32], [4.6, 9.028, 3.836], [4.241, 5.438, 2.802], [10.681, 3.82, 6.135], [1.325, 8.438, 2.237], [7.684, 0.926, 7.984], [6.573, 5.305, 10.907], [2.774, 3.143, 4.931], [3.943, 7.396, 11.407], [11.079, 1.636, 9.04], [7.911, 2.39, 1.389], [7.934, 8.667, 8.9], [11.265, 4.72, 10.538], [1.306, 11.427, 6.461], [2.562, 0.18, 10.738], [2.349, 8.716, 8.37], [5.132, 1.905, 10.661], [11.346, 11.466, 1.648], [8.511, 8.639, 5.254], [7.272, 4.432, 7.411]]}}, "run_times": ["melt and quench on the learned potential PET-MAD-S 1.6 (with VASP's single points, to correct its pressure), 5 runs (96 to 103 atoms): 3,017 to 7,471 s each on 4 vCPUs (AMD EPYC, Intel Xeon).", "r²SCAN+rVV10 relaxation in VASP, 6 runs (96 to 103 atoms): 338 to 2,321 s each on 16 vCPUs (AMD EPYC, Intel Xeon).", "r²SCAN response to a field in VASP, 4 runs (96 to 103 atoms): 864 to 2,999 s each on 16 vCPUs (AMD EPYC, Intel Xeon).", "r²SCAN+rVV10 force constants in VASP, 4 runs (96 to 103 atoms): 497 to 712 s each on 16 vCPUs (AMD EPYC, Intel Xeon).", "r²SCAN+rVV10 elastic constants in VASP, 6 runs (96 to 103 atoms): 759 to 1,683 s each on 16 vCPUs (AMD EPYC, Intel Xeon).", "HSE06 levels in VASP, 4 runs (96 to 103 atoms): 157 to 416 s each on 16 vCPUs (AMD EPYC, Intel Xeon).", "r²SCAN optical spectrum in VASP, 4 runs (96 to 103 atoms): 509 to 1,037 s each on 16 vCPUs (AMD EPYC, Intel Xeon).", "melt and quench on the learned potential PET-MAD-S 1.6 (103 atoms): 3,947 s on 4 vCPUs (Intel Xeon)."]}